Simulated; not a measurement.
{"formula": "La4IrCu3", "space_group": "Pmm2", "property": "electric field gradients and quadrupole couplings", "method": {"name": "r²SCAN", "program": "dft", "known_error": "These runs use the DFT code's usual PAW data, as the ground state did."}, "notes": ["The gradients are for atoms at rest. Vzz is the tensor's principal value of largest size. A coupling is the size of eQVzz/h, for the isotope's tabulated quadrupole moment Q (Stone, IAEA, INDC(NDS)-0833, 2021). A site's number counts its element's sites in the structure's order.", "Spin–orbit coupling is left out, which can move the gradients at and beside Ir. In our tests it moved some heavy elements' by next to nothing, and Bi's in Bi₂Se₃ by over half.", "The gradients are those of the magnetic state, whose order, uneven filling of the orbitals or slight distortion can give a site a gradient or an asymmetry that the structure's symmetry forbids. Where it makes a site's atoms differ, the largest is given. An NQR line leaves out the hyperfine field of that order, which would split it."], "caution": "Some of these results are doubtful; see the notes after them.", "values": {"sites": {"La1": {"Vzz_1e21_V_per_m2": -5.15, "asymmetry": 0.51, "isotope": "139La", "quadrupole_coupling_size_MHz": 25.7, "highest_NQR_line_MHz": 5.35}, "La2": {"Vzz_1e21_V_per_m2": -3.87, "asymmetry": 0.98, "isotope": "139La", "quadrupole_coupling_size_MHz": 19.3, "highest_NQR_line_MHz": 3.7}, "La3": {"Vzz_1e21_V_per_m2": 3.64, "asymmetry": 0.18, "isotope": "139La", "quadrupole_coupling_size_MHz": 18.1, "highest_NQR_line_MHz": 3.87}, "La4": {"Vzz_1e21_V_per_m2": 10.4, "asymmetry": 0.46, "isotope": "139La", "quadrupole_coupling_size_MHz": 51.7, "highest_NQR_line_MHz": 10.8}, "Ir": {"Vzz_1e21_V_per_m2": -21.7, "asymmetry": 0.08, "Vzz_axis": "along b", "isotope": "191Ir", "quadrupole_coupling_size_MHz": 427, "highest_NQR_line_MHz": 214}, "Cu1": {"Vzz_1e21_V_per_m2": -3.93, "asymmetry": 0.89, "isotope": "63Cu", "quadrupole_coupling_size_MHz": 20.9, "highest_NQR_line_MHz": 11.7}, "Cu2": {"Vzz_1e21_V_per_m2": -4.76, "asymmetry": 0.82, "isotope": "63Cu", "quadrupole_coupling_size_MHz": 25.3, "highest_NQR_line_MHz": 14.0}, "Cu3": {"Vzz_1e21_V_per_m2": -4.89, "asymmetry": 0.58, "isotope": "63Cu", "quadrupole_coupling_size_MHz": 26.0, "highest_NQR_line_MHz": 13.7}}}, "structure": {"cell": {"a": 4.043, "b": 4.555, "c": 10.79}, "sites": [["La", "1a", 0, 0, 0], ["La", "1b", 0, 0.5, 0.2885], ["La", "1c", 0.5, 0, 0.5227], ["La", "1d", 0.5, 0.5, 0.7882], ["Ir", "1a", 0, 0, 0.7311], ["Cu", "1b", 0, 0.5, 0.5825], ["Cu", "1c", 0.5, 0, 0.2084], ["Cu", "1d", 0.5, 0.5, 0.084]], "relaxed_in": "r²SCAN", "starting_structure": "a calculated one from the Alexandria database"}, "ground_state": {"method": "r²SCAN", "program": "dft", "energy_above_hull_meV_per_atom": 42, "magnetic_order": "ferromagnetic", "kind_of_order_is_decided_in_this_method": false}, "notes_on_the_results": {"notes": ["By Löwdin's projections in the DFT code, Ir's d orbitals hold 8.13 electrons, and dxy + dx²−y² − (dxz + dyz)/2 − dz² is 0.00, with z along the axis of Vzz. These counts move charge from anions to cations, so they compare only between sites with like neighbours, and to about 0.03 electron. A positive imbalance makes Vzz more positive, but uneven p orbitals, which aren't counted, often outweigh it.", "The gradient at Ir is less sure than the known error says.", "At La1, La2, La3, La4, Cu1, Cu2 and Cu3, a coarser mesh of k-points may change the gradient by up to a quarter, or by 0.04 × 10²¹ V/m² where it is small.", "Where the asymmetry is near 1, Vzz's sign and axis say little.", "The remaining notes are on the crystal's structure and ground state.", "The magnetic order is undecided, since the lowest states are too close to rank with confidence. DFT often gives a metal weak moments that the real one lacks, so this one's may not be real."]}, "run_times": {"this_property": ["r²SCAN single point with electric field gradients (8 atoms, 1,950 k-points, spin-polarised): 6.2 min on 16 vCPUs (Intel Xeon).", "r²SCAN single point with electric field gradients on a coarser k-mesh as a check (8 atoms, 960 k-points, spin-polarised): 3.7 min on 16 vCPUs (Intel Xeon).", "r²SCAN single point (8 atoms, 432 k-points, spin-polarised): 65 s on 16 vCPUs (AMD EPYC).", "Together these used 2.9 vCPU-hours."]}}